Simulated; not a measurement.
{"material": "amorphous SiO₂/largely crystalline HfO₂ with an oxide layer of 75% Po and 25% Ra", "family": "dipole layers between amorphous silica and largely crystalline hafnia", "design": {"dopant": "Ra", "codopant": "Po", "share": 75}, "added_cations_1e14_per_cm2": {"Po": 5.44, "Ra": 1.81}, "method": "Learned potentials made this structure. NEP89 quenched the two films, and PET-MAD relaxed them, and then, with every mass set to 25 u, melted the middle of the stack at 5000 K, held it at 3200 K for 4.5 ps, cooled it to 1400 K in 9 ps and then to 100 K, and relaxed it. r²SCAN at 500 eV (PAW, Γ point, dipole correction) then relaxed it for up to 12 steps, towards 0.12 eV/Å. Atoms tagged 0 stayed where the potentials put them, and those tagged 2 moved as one body. The undoped stacks' and crystalline oxides' values were calculated beforehand in the DFT code, with the same PAW files. A threshold shift is the vacuum step of a blank, which is the same stack with a layer of HfO₂, less this stack's.", "check_against_measurements": "This method missed its check: for six elements, differences between mean shifts were 0.32 V off, where 0.25 was allowed and predicting no change gives 0.44. That supports a large change's direction, and not its size. The other quantities are unchecked. No measured shift was compared for Po. No measured shift was compared for Ra.", "limits": "There is no silicon channel, gate metal or fixed charge, and the layer was put at the interface by hand. The potentials have no explicit long-range electrostatics. PET-MAD's energies favour large dipoles more than r²SCAN's do, so it probably exaggerates differences between layers. The slab's free faces can set its gap. The melt's height is fixed by an assumed volume for each oxide, which the added thickness mostly repeats.", "note": "This is one small glass. Its step scatters from glass to glass by 0.6 to 1.2 V, depending on the layer, so only the mean of many is a prediction. A state's shares are as the DFT code divides it among the atoms, and another division would give other shares.", "zero_of_the_shifts": "The blank only adds HfO₂ to HfO₂, which should shift nothing, yet its vacuum step lies 0.26 ± 0.05 V from that of the stack with no layer, for an unknown cause. So the zero of these shifts is unsure by about that much, and those from the blank were mostly more negative than the measured ones.", "threshold_shift_of_all_cells_V": {"mean": -1.266, "standard_error": 0.074, "cells": 126, "mean_from_the_stack_with_no_layer": -0.997}, "r2SCAN": {"vacuum_step_hafnia_less_silica_eV": -0.204, "slab_gap_eV": 1.963, "highest_filled_state_shares": {"Si": 0.0, "O": 0.95, "Hf": 0.04, "Po": 0.0, "Ra": 0.0}, "lowest_empty_state_shares": {"Si": 0.03, "O": 0.44, "Hf": 0.03, "Po": 0.48, "Ra": 0.02}, "threshold_shift_V": -1.575, "largest_force_left_eV_per_angstrom": 0.163, "dopants": {"Po": {"effective_coordination_number": 3.39, "oxygen_bond_angstrom": 2.058, "share_of_its_oxygens_on_Si": 0.27, "share_of_its_oxygens_on_Hf": 0.73}, "Ra": {"effective_coordination_number": 5.98, "oxygen_bond_angstrom": 2.795, "share_of_its_oxygens_on_Si": 0.08, "share_of_its_oxygens_on_Hf": 0.85}}, "Si_O_Si_bridges": 44, "oxygens_on_one_Si": 9, "O_O_bonds": 0}, "structure_from_the_learned_potentials": {"cell_angstrom": [10.5, 10.5, 30.0], "elements": "Si O O Si O O O O O O O O O O Si O O O O Si O Si O Si O O O Si O O Si O Si Si O O O O O Si O O Si Si Si Si Si O O O O O O Si Si O O O Si Si Si Si O O O O O O Si Si O O O O O Hf O O Hf Hf O O O Hf Hf O Hf O Hf O O Hf O O O O O O O O O O Hf Hf O Hf O Hf Hf Hf O O Hf O O O O O O O O Hf O O O O O O Hf O O Hf O Hf Hf O Hf O Hf Hf Hf O O O O Po O O O Po O O O Po Po Ra Po Po O Ra O O O O O O", "tags": "0110000011001011011111110101001001100110111010111110011011000011000001101222211212122212221112222212212111211111211122111211212112221111222121221111111111111111111111", "positions_angstrom": [[5.218, 5.362, 8.089], [1.855, 6.705, 10.792], [8.448, 3.693, 9.431], [4.324, 3.213, 6.2], [1.137, 1.319, 6.015], [6.629, 0.207, 6.218], [0.399, 10.289, 8.17], [4.559, 6.758, 7.53], [2.963, 4.681, 9.77], [2.886, 8.826, 11.968], [2.836, 3.386, 5.558], [2.194, 7.564, 6.746], [0.758, 8.895, 10.33], [7.838, 1.337, 8.335], [1.818, 3.57, 9.373], [9.1, 6.188, 10.108], [4.456, 1.588, 6.328], [8.808, 8.764, 9.571], [6.828, 7.129, 10.943], [8.193, 1.745, 12.62], [5.609, 5.316, 9.601], [4.208, 10.045, 9.493], [3.251, 0.666, 10.137], [5.799, 2.997, 11.551], [0.028, 6.51, 5.597], [8.457, 0.291, 13.327], [10.154, 7.907, 7.751], [1.538, 8.105, 11.509], [5.563, 3.87, 5.324], [4.366, 4.037, 7.622], [3.098, 1.634, 11.527], [4.326, 9.26, 6.377], [7.028, 4.199, 6.025], [9.482, 4.896, 9.201], [0.788, 7.871, 12.907], [3.38, 8.829, 8.742], [7.637, 2.713, 6.234], [9.001, 2.907, 13.389], [4.218, 2.883, 11.624], [1.472, 2.885, 6.294], [4.339, 6.307, 11.556], [8.835, 8.157, 12.013], [8.367, 7.556, 10.569], [0.607, 7.782, 6.427], [2.928, 5.568, 11.142], [0.201, 0.11, 6.548], [10.46, 7.085, 14.062], [8.025, 3.079, 16.071], [2.052, 1.888, 12.886], [8.228, 4.74, 18.785], [5.094, 9.438, 10.722], [1.792, 2.91, 7.886], [9.182, 0.542, 6.237], [5.821, 5.876, 11.069], [7.828, 2.23, 9.677], [9.522, 5.233, 7.647], [6.287, 2.478, 10.105], [1.874, 2.524, 10.602], [10.381, 8.952, 8.983], [7.81, 1.194, 6.733], [5.103, 0.162, 6.77], [3.623, 8.076, 7.316], [0.431, 4.374, 9.653], [8.564, 1.612, 11.014], [5.194, 0.178, 8.378], [0.514, 9.245, 5.713], [6.644, 5.122, 7.32], [0.252, 3.848, 5.821], [9.777, 5.136, 6.06], [4.323, 9.552, 12.168], [2.504, 4.836, 12.528], [8.309, 4.967, 5.338], [3.581, 8.951, 21.116], [5.379, 8.267, 22.852], [5.381, 5.548, 22.667], [1.883, 6.802, 24.249], [1.882, 5.549, 22.667], [1.451, 1.706, 19.968], [8.892, 5.491, 20.495], [5.377, 1.547, 24.241], [7.462, 8.267, 17.682], [3.628, 0.254, 24.605], [8.049, 5.821, 15.57], [7.128, 9.385, 23.138], [0.13, 4.14, 23.155], [1.877, 3.022, 22.858], [2.988, 8.616, 17.671], [7.126, 2.694, 24.675], [8.876, 1.547, 24.243], [8.879, 3.025, 22.862], [10.19, 1.505, 17.457], [9.261, 4.341, 15.034], [7.206, 3.974, 20.983], [7.128, 7.949, 24.671], [1.873, 0.298, 22.654], [8.883, 5.553, 22.673], [8.876, 0.3, 22.654], [1.881, 8.269, 22.851], [7.241, 2.161, 18.651], [0.127, 2.694, 24.676], [5.378, 0.296, 22.653], [3.924, 0.969, 19.766], [3.629, 4.137, 23.147], [3.081, 2.705, 19.178], [1.73, 9.792, 18.716], [5.212, 7.904, 20.533], [3.631, 7.95, 24.67], [2.336, 10.467, 20.596], [6.67, 6.904, 16.438], [1.633, 5.352, 16.605], [4.655, 8.715, 18.786], [8.562, 10.412, 19.39], [5.38, 6.801, 24.25], [5.778, 6.452, 14.501], [1.975, 4.456, 18.548], [6.592, 2.128, 12.695], [7.126, 0.252, 24.61], [3.633, 5.506, 24.622], [4.0, 0.58, 12.509], [3.363, 5.382, 15.571], [0.212, 4.676, 20.917], [3.63, 9.385, 23.134], [6.846, 9.153, 20.906], [2.741, 2.101, 17.28], [7.13, 5.506, 24.628], [4.502, 6.119, 19.943], [8.88, 8.272, 22.86], [5.927, 5.486, 17.435], [10.482, 0.572, 19.157], [5.38, 3.021, 22.856], [0.137, 5.506, 24.631], [1.876, 1.547, 24.242], [0.354, 9.856, 20.912], [6.024, 4.859, 19.327], [8.172, 8.419, 19.534], [2.068, 6.926, 17.762], [0.131, 9.387, 23.136], [0.125, 0.252, 24.611], [8.882, 6.804, 24.256], [8.998, 3.079, 17.806], [7.129, 4.139, 23.152], [10.248, 4.439, 16.823], [3.627, 2.695, 24.671], [0.134, 7.95, 24.669], [9.661, 7.188, 19.885], [7.766, 8.879, 13.549], [0.907, 6.741, 15.318], [6.266, 4.55, 11.917], [9.839, 5.694, 13.498], [7.707, 1.708, 20.59], [9.481, 2.329, 19.934], [7.035, 6.7, 20.177], [3.162, 4.022, 20.9], [0.848, 3.568, 12.669], [3.919, 7.222, 14.527], [5.581, 0.5, 17.637], [2.442, 1.214, 15.485], [2.059, 5.617, 20.297], [2.688, 9.75, 16.044], [5.549, 3.752, 15.116], [0.858, 3.729, 14.696], [9.339, 8.196, 14.634], [4.908, 3.372, 18.751], [5.16, 8.826, 13.33], [4.666, 7.969, 16.28], [4.394, 1.447, 15.3]]}, "structure_after_r2SCAN": {"cell_angstrom": [10.5, 10.5, 30.0], "elements": "Si O O Si O O O O O O O O O O Si O O O O Si O Si O Si O O O Si O O Si O Si Si O O O O O Si O O Si Si Si Si Si O O O O O O Si Si O O O Si Si Si Si O O O O O O Si Si O O O O O Hf O O Hf Hf O O O Hf Hf O Hf O Hf O O Hf O O O O O O O O O O Hf Hf O Hf O Hf Hf Hf O O Hf O O O O O O O O Hf O O O O O O Hf O O Hf O Hf Hf O Hf O Hf Hf Hf O O O O Po O O O Po O O O Po Po Ra Po Po O Ra O O O O O O", "tags": "0110000011001011011111110101001001100110111010111110011011000011000001101222211212122212221112222212212111211111211122111211212112221111222121221111111111111111111111", "positions_angstrom": [[5.218, 5.362, 8.089], [1.911, 6.737, 10.688], [8.475, 3.652, 9.46], [4.324, 3.213, 6.2], [1.137, 1.319, 6.015], [6.629, 0.207, 6.218], [0.399, 10.289, 8.17], [4.559, 6.758, 7.53], [2.976, 4.658, 9.751], [2.828, 8.797, 12.045], [2.836, 3.386, 5.558], [2.194, 7.564, 6.746], [0.719, 8.882, 10.358], [7.838, 1.337, 8.335], [1.82, 3.554, 9.377], [9.088, 6.176, 10.079], [4.456, 1.588, 6.328], [8.791, 8.758, 9.535], [6.812, 7.11, 10.927], [8.168, 1.607, 12.607], [5.599, 5.31, 9.595], [4.21, 10.035, 9.497], [3.256, 0.652, 10.143], [5.814, 2.98, 11.587], [0.028, 6.51, 5.597], [8.309, 0.14, 13.316], [10.154, 7.907, 7.751], [1.513, 8.054, 11.516], [5.563, 3.87, 5.324], [4.366, 4.037, 7.622], [3.106, 1.605, 11.539], [4.326, 9.26, 6.377], [7.028, 4.199, 6.025], [9.484, 4.873, 9.201], [0.756, 7.659, 12.878], [3.38, 8.829, 8.742], [7.637, 2.713, 6.234], [9.114, 2.685, 13.333], [4.228, 2.854, 11.656], [1.472, 2.885, 6.294], [4.331, 6.245, 11.573], [8.799, 8.149, 11.967], [8.346, 7.543, 10.526], [0.607, 7.782, 6.427], [2.909, 5.556, 11.109], [0.201, 0.11, 6.548], [10.38, 6.869, 14.018], [7.936, 2.791, 15.907], [2.04, 1.855, 12.867], [8.074, 4.228, 18.711], [5.058, 9.388, 10.727], [1.792, 2.91, 7.886], [9.182, 0.542, 6.237], [5.819, 5.844, 11.07], [7.817, 2.197, 9.693], [9.522, 5.233, 7.647], [6.283, 2.463, 10.128], [1.888, 2.508, 10.591], [10.381, 8.952, 8.983], [7.81, 1.194, 6.733], [5.103, 0.162, 6.77], [3.623, 8.076, 7.316], [0.44, 4.372, 9.663], [8.526, 1.496, 10.998], [5.194, 0.178, 8.378], [0.514, 9.245, 5.713], [6.644, 5.122, 7.32], [0.252, 3.848, 5.821], [9.777, 5.136, 6.06], [4.311, 9.474, 12.194], [2.388, 4.86, 12.47], [8.309, 4.967, 5.338], [3.377, 8.44, 21.009], [5.188, 7.682, 22.755], [5.189, 4.964, 22.571], [1.691, 6.218, 24.153], [1.69, 4.964, 22.571], [1.303, 1.239, 19.828], [8.728, 4.968, 20.418], [5.186, 0.962, 24.144], [7.349, 7.875, 17.652], [3.436, -0.33, 24.509], [8.013, 5.62, 15.529], [6.937, 8.8, 23.041], [-0.062, 3.555, 23.059], [1.685, 2.438, 22.762], [2.831, 8.148, 17.621], [6.934, 2.11, 24.578], [8.685, 0.963, 24.147], [8.688, 2.441, 22.766], [9.945, 0.996, 17.348], [9.167, 4.129, 14.999], [7.0, 3.432, 20.876], [6.937, 7.364, 24.575], [1.681, -0.286, 22.558], [8.692, 4.969, 22.577], [8.684, -0.284, 22.558], [1.69, 7.685, 22.755], [7.086, 1.705, 18.505], [-0.065, 2.109, 24.58], [5.186, -0.288, 22.557], [3.775, 0.489, 19.593], [3.438, 3.552, 23.051], [2.944, 2.202, 18.979], [1.591, 9.355, 18.605], [5.043, 7.399, 20.48], [3.439, 7.366, 24.574], [2.188, 10.006, 20.495], [6.546, 6.545, 16.402], [1.483, 4.957, 16.522], [4.504, 8.183, 18.731], [8.365, 9.929, 19.307], [5.188, 6.216, 24.154], [5.709, 6.112, 14.433], [1.84, 3.997, 18.424], [6.607, 2.112, 12.726], [6.934, -0.332, 24.514], [3.441, 4.921, 24.526], [3.99, 0.514, 12.518], [3.252, 5.145, 15.495], [0.047, 4.139, 20.791], [3.439, 8.801, 23.037], [6.685, 8.63, 20.836], [2.471, 1.745, 17.037], [6.939, 4.921, 24.531], [4.325, 5.614, 19.909], [8.689, 7.687, 22.763], [5.853, 5.135, 17.428], [10.308, 0.103, 19.069], [5.188, 2.437, 22.76], [-0.054, 4.922, 24.534], [1.684, 0.962, 24.146], [0.188, 9.344, 20.753], [5.828, 4.375, 19.274], [8.06, 7.924, 19.515], [1.895, 6.483, 17.75], [-0.06, 8.803, 23.039], [-0.067, -0.332, 24.514], [8.691, 6.22, 24.159], [8.835, 2.622, 17.672], [6.937, 3.555, 23.056], [10.106, 4.056, 16.789], [3.436, 2.11, 24.575], [-0.057, 7.366, 24.573], [9.529, 6.657, 19.834], [7.722, 8.715, 13.531], [0.758, 6.429, 15.292], [6.304, 4.526, 11.884], [9.742, 5.506, 13.395], [7.518, 1.22, 20.428], [9.322, 1.832, 19.879], [6.897, 6.195, 20.112], [3.018, 3.458, 20.768], [0.812, 3.502, 12.658], [3.872, 6.861, 14.488], [5.656, -0.225, 17.537], [2.43, 0.65, 15.364], [1.887, 5.05, 20.224], [2.482, 9.208, 15.939], [5.28, 3.276, 15.465], [0.825, 3.642, 14.665], [9.301, 8.024, 14.571], [4.729, 2.968, 18.473], [5.178, 8.692, 13.296], [4.576, 7.623, 16.223], [4.381, 0.782, 15.369]]}, "run_times": ["melt and quench of 2 cells with the learned potential PET-MAD, 64 runs (166 atoms): 2,063 to 6,003 s each on 4 vCPUs (AMD EPYC, Intel Xeon).", "r²SCAN relaxation, 128 runs (166 atoms): 557 to 3,109 s each on 16 vCPUs (AMD EPYC, Intel Xeon).", "HSE06 single point, 4 runs (166 atoms): 847 to 1,569 s each on 16 vCPUs (AMD EPYC, Intel Xeon)."]}